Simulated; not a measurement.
{"formula": "CaGa2Al2", "space_group": "I4/mmm", "property": "surface energy and work function", "of": {"face": "(1 0 1)", "termination": "half a plane of Ca, with Al at 0.99 Å beneath it as cut"}, "method": {"name": "r²SCAN on a slab", "program": "dft", "known_error": "In our r²SCAN tests, work functions were 0.2 eV too low on average and up to 0.7 (37 faces of 16 crystals), and five elements' mean surface energies within 21% of measurement; compounds' are untested."}, "notes": ["The surface stress is rough: in our test on one face of a metal, it went from 0.8 to 1.9 N/m with the mesh and the thickness.", "The cut leaves half of one plane on each side, and a face that ends in a whole plane can have very different values.", "The cut breaks 16.1 Ca–Al (3.47 Å), 16.1 Ca–Ga (3.24 Å), 8.0 Al–Al (3.00 Å) and 8.0 Ga–Al (2.60 Å) bonds per nm², for the two new faces together.", "The slab is bare and stoichiometric. A learned potential (PET-OMat) chose its cut and starting positions, from which r²SCAN relaxed it. A reconstruction may have been missed, and no other thickness was tried."], "values": {"surface_energy_J_per_m2": 0.88, "work_function_eV": 3.17, "tensile_surface_stress_averaged_over_directions_N_per_m": 0.6, "outer_atoms_move_out_from_slab_middle_A": {"Ca": -0.36}}, "structure": {"cell": {"a": 4.238, "c": 10.969}, "sites": [["Ca", "2a", 0, 0, 0], ["Ga", "4e", 0, 0, 0.3874], ["Al", "4d", 0, 0.5, 0.25]], "relaxed_in": "r²SCAN", "starting_structure": "a measured one from the Crystallography Open Database", "slab": {"atoms": 40, "thickness_A": 15.8, "surface_cell": {"a": 4.24, "b": 11.76, "gamma": 90.0}}}, "ground_state": {"method": "r²SCAN", "program": "dft", "energy_above_hull_meV_per_atom": 0, "magnetic_order": "none"}, "notes_on_the_results": {"notes": ["Another cut of this face gives 0.94 J/m², as the mean of its two sides."]}, "run_times": {"this_property": ["The learned potential PET-OMat, first guess at the structure, which DFT may not use (5 atoms): 7 s on 4 vCPUs (AMD EPYC).", "The learned potential PET-OMat, screening and relaxations of candidate slabs, 3 runs (at most 112 atoms): from 28 s (1 face) to 2.4 min (12 faces) on 16 vCPUs, summing to 3.4 min.", "r²SCAN relaxation in a fixed cell, 4 runs (cell with vacuum): from 25 s (30 atoms, 45 k-points, 4 steps) to 57 s (30 atoms, 42 k-points, 5 steps) on 16 vCPUs, summing to 2.7 min.", "r²SCAN single point, 6 runs: from 14 s (10 atoms, 1,105 k-points) to 36 s (40 atoms, 65 k-points, cell with vacuum) on 16 vCPUs (AMD EPYC), summing to 2.8 min.", "r²SCAN single point, 2 runs (5 atoms): 35 s (2,873 k-points) and 39 s (2,250 k-points) on 4 vCPUs (AMD EPYC).", "Together these used 2.5 vCPU-hours.", "These runs were for 4 cuts of its faces together."]}}